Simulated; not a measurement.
{"formula": "La2Au4ZnGa3", "space_group": "P-4m2", "property": "orbital make-up of the electronic states", "method": {"name": "r²SCAN, with Löwdin's projections of the states", "program": "our DFT code", "known_error": "In our tests on 61 crystals, our DFT code and VASP agreed within 0.05 eV on a centre and 1 point on a share nine times in ten, but another choice of orbitals often changes a share by 10 to 60% of itself, and typically moves a centre by 0.1 eV, or by 0.3 for an early metal's d and 0.7 for a metal's p."}, "notes": ["Our DFT code projects the states on free atoms' orbitals, made orthogonal by Löwdin's method, and our own script averages over energy, so counts and shares are approximate.", "A shell's centre is the mean energy of the middle 80% of its filled states, over all its element's atoms, and its marks are the means around their 10% and 90% points. Its count includes its share of the bonds, so a formally empty shell has one too.", "In our tests against measurement (in arXiv:1505.05245 and arXiv:2007.11150), r²SCAN put the d states of Zn and Cd 1.6 to 3.2 eV too high.", "Energies are from the Fermi level, and states are counted down to −12 eV, or −17 for La 5d, Zn 3d, Ga 4s and Ga 4p. A shell may have gaps between its marks, so its centre is a mean and needn't be a level. Weight in a distant band can pull a mark far out, and the centre too.", "Densities of states are of both spins, and are converged to about 5%, except beside narrow peaks and in dips. Those at the Fermi level are averaged over about 0.1 eV, so beside a steep edge they take in its tail.", "The rest of the states lies in shells that aren't named, such as most elements' outer s, or in no orbital, as between the atoms. Most metals' empty p shells aren't projected on, so their neighbours' counts and shares take in part of that weight.", "The d shell of La is wide enough to take in part of the neighbours' states, so its weight in the filled states and at the Fermi level can be too high.", "The f shell of La is empty in the free atom, so its count is mixed in from other states, and its weight in the filled states and at the Fermi level depends much on the projection.", "These states are calculated without spin–orbit coupling, which would split Au 5d."], "values": {"filled_shells": {"La 5d": {"electrons_per_atom": 2.1, "centre_eV": -2.42, "lower_mark_eV": -7.0, "upper_mark_eV": -0.2}, "La 4f": {"electrons_per_atom": 0.2, "centre_eV": -1.9, "lower_mark_eV": -5.6, "upper_mark_eV": -0.2}, "Au 5d": {"electrons_per_atom": 9.5, "centre_eV": -5.08, "lower_mark_eV": -6.3, "upper_mark_eV": -3.8}, "Zn 3d": {"electrons_per_atom": 10.0, "centre_eV": -7.44, "lower_mark_eV": -7.6, "upper_mark_eV": -6.4}, "Ga 4s": {"electrons_per_atom": 1.3, "centre_eV": -6.58, "lower_mark_eV": -8.8, "upper_mark_eV": -1.7}, "Ga 4p": {"electrons_per_atom": 2.5, "centre_eV": -2.92, "lower_mark_eV": -6.4, "upper_mark_eV": -0.4}}, "states_at_the_fermi_level_per_eV_per_atom": 0.53, "mean_states_per_eV_per_atom_in_ranges_from_the_fermi_level": {"−1.5 to 0 eV": 0.5, "−0.3 to 0 eV": 0.52, "0 to 0.3 eV": 0.55, "0 to 1.5 eV": 0.4}, "shares_at_the_fermi_level_percent": {"La 5d": 39, "Ga 4p": 32, "Au 5d": 8, "La 4f": 4, "Ga 4s": 2, "the rest": 15}, "states_at_the_fermi_level_per_eV_per_atom_of_its_element": {"La 5d": 1.04, "La 4f": 0.1, "Au 5d": 0.11, "Zn 3d": 0.009, "Ga 4s": 0.037, "Ga 4p": 0.56}}, "structure": {"cell": {"a": 4.467, "c": 10.413}, "sites": [["La", "2g", 0, 0.5, 0.2523], ["Au", "1a", 0, 0, 0], ["Au", "1b", 0.5, 0.5, 0], ["Au", "2g", 0, 0.5, 0.6279], ["Zn", "1c", 0.5, 0.5, 0.5], ["Ga", "1d", 0, 0, 0.5], ["Ga", "2g", 0, 0.5, 0.8694]], "relaxed_in": "r²SCAN", "starting_structure": "a calculated one from the Alexandria database"}, "ground_state": {"method": "r²SCAN", "program": "our DFT code", "energy_above_hull_meV_per_atom": 0, "magnetic_order": "none"}, "notes_on_the_results": {"notes": ["Within 1.5 eV of the Fermi level the density of states, per eV and atom and averaged over about 0.1 eV, is highest (0.66) at −0.35 eV. Within 1.5 eV of the Fermi level it is lowest (0.33) at the lower end of that range."]}, "run_times": {"this_property": ["Our DFT code, r²SCAN single point with density of states (10 atoms, 256 k-points, 1,575-point k-mesh for the density of states): 41 s on 16 vCPUs (AMD EPYC)."]}}